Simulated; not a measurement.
{"formula": "CsLiBr2", "space_group": "P4/nmm", "property": "band gap under pressure", "method": {"name": "r²SCAN+rVV10, from cells of slightly less and more volume with the shape and atoms relaxed, at 0 K", "program": "dft", "known_error": "In our tests of r²SCAN on nine mostly stiff crystals without moments, the gap's dE/d ln V was on average 1.0 eV from the measured one and its dE/dP 7 meV per GPa, though a soft crystal's error per GPa can be many times that."}, "notes": ["The remaining notes are on the crystal's structure and ground state.", "The gap of a halide in r²SCAN+rVV10 is typically 25 to 35% too narrow, by our tests."], "values": {"gap_slope_with_pressure_meV_per_GPa": 187, "gap_slope_with_log_volume_eV": -3.38, "least_direct_gap_slope_with_log_volume_eV": -3.51, "hydrostatic_bulk_modulus_GPa": 18.0}, "structure": {"origin_choice": 2, "cell": {"a": 5.135, "c": 9.798}, "sites": [["Cs", "2c", 0.25, 0.25, 0.2982], ["Li", "2c", 0.25, 0.25, 0.9157], ["Br", "2a", 0.75, 0.25, 0], ["Br", "2c", 0.25, 0.25, 0.6627]], "relaxed_in": "r²SCAN+rVV10", "starting_structure": "a calculated one from the Materials Project"}, "ground_state": {"method": "r²SCAN+rVV10", "program": "dft", "energy_above_hull_meV_per_atom": 1, "band_gap_eV": 4.99, "magnetic_order": "none"}, "notes_on_the_results": {"notes": ["With 2% less and more volume (steps of 0.02 in ln V), and the shape and atoms relaxed, the pressure changes by +0.38 and −0.34 GPa, which is a bulk modulus of 18.0 GPa. Each 1% of volume changes a by 0.30% and c by 0.40%.", "The r²SCAN+rVV10 gap changes by +68 meV when squeezed and by −67 meV when stretched, so dE/d ln V is −3.38 eV and dE/dP is 187.1 meV per GPa.", "The least direct gap changes by +71 meV when squeezed and by −70 meV when stretched, so its dE/d ln V is −3.51 eV and its dE/dP is 194.8 meV per GPa."]}, "run_times": {"this_property": ["r²SCAN+rVV10 relaxation in a fixed cell, 5 runs (8 atoms, 150 k-points): from 5 s (1 step) to 9 s (3 steps) on 16 vCPUs (AMD EPYC), summing to 37 s.", "r²SCAN+rVV10 single point with band energies, 3 runs (8 atoms, 75 k-points, bands at 15 k-points): 9 s each on 4 vCPUs (AMD EPYC), summing to 27 s.", "Together these used 12 vCPU-minutes."]}}